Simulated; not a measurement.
{"formula": "TiAgIn2", "space_group": "P4/mmm", "property": "Bader charges", "method": {"name": "r²SCAN, with Bader's analysis of the density", "program": "our DFT code", "known_error": "In our tests on over 100 crystals, our DFT code's and VASP's mean charges of an element differed by 0.01 e in the median, and by about 0.3 e at most, in perchlorates, where our DFT code's match a calculation with all the electrons."}, "notes": ["A Bader charge is not an oxidation state: in a salt it's usually smaller, and in an alloy it also counts how the atoms share the space.", "Our own script averages the atoms' charges, and gives any maximum of the density on a bond between two like atoms of a non-metal or metalloid to those atoms.", "Electrons between the atoms, as in an electride, count as an atom's unless the density has a maximum there.", "The remaining notes are on the crystal's structure and ground state.", "r²SCAN can give a metal moments that are too large, or that the real one lacks, and can choose the wrong order."], "structure": {"cell": {"a": 4.385, "c": 4.048}, "sites": [["Ti", "1a", 0, 0, 0], ["Ag", "1c", 0.5, 0.5, 0], ["In", "2e", 0, 0.5, 0.5]], "relaxed_in": "r²SCAN", "starting_structure": "a calculated one from the Alexandria database"}, "values": {"mean_charges_e": {"Ti": 1.12, "Ag": -0.6, "In": -0.26}, "mean_basin_volumes_Å3": {"Ti": 13.0, "Ag": 20.9, "In": 22.0}}, "ground_state": {"method": "r²SCAN", "program": "our DFT code", "energy_above_hull_meV_per_atom": 33, "magnetic_order": "antiferromagnetic"}, "run_times": {"this_property": ["Our DFT code, r²SCAN single point with Bader charges (8 atoms, 588 k-points, spin-polarised): 42 s on 4 vCPUs (AMD EPYC)."]}}